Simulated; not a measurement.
{"formula": "Ba2IBrF2", "space_group": "P4mm", "property": "relaxed structure and formation energy", "method": {"name": "r²SCAN+rVV10", "program": "dft"}, "notes": ["A learned potential took the relaxation's first steps, and DFT finished it. No distortion of lower symmetry was looked for, except any that an order of spins or orbitals brings, so the crystal may be unstable against one.", "The values with spin–orbit coupling rest on a further run, with no atom moved. All the others leave it out.", "The hull is built from a list of measured and predicted phases of these elements, in the same method. Most of those were relaxed by a learned potential and then loosely by DFT, which in a few left the potential's cell as it was.", "A label such as Ba1 counts that element's sites, in the structure's order.", "The formation energy is relative to bcc Ba, solid I₂, solid Br₂ and F₂ molecules.", "Our list of phases has no other structure of this formula, so none was compared.", "The relaxed crystal is itself among the listed phases, one from the Materials Project.", "The gap of a halide in r²SCAN+rVV10 is typically 25 to 35% too narrow, by our tests.", "With spin–orbit coupling a gap in r²SCAN+rVV10 is usually too narrow, so it needn't be nearer the real one than the gap without."], "structure": {"cell": {"a": 4.556, "c": 7.802}, "sites": [["Ba", "1a", 0, 0, 0], ["Ba", "1b", 0.5, 0.5, 0.3538], ["I", "1a", 0, 0, 0.5435], ["Br", "1b", 0.5, 0.5, 0.8537], ["F", "2c", 0.5, 0, 0.1819]], "relaxed_in": "r²SCAN+rVV10", "before_relaxation": {"source": "a calculated one from the Materials Project", "space_group": "P4mm", "cell": {"a": 4.623, "c": 7.991}, "sites": [["Ba", "1a", 0, 0, 0], ["Ba", "1b", 0.5, 0.5, 0.3578], ["I", "1a", 0, 0, 0.5438], ["Br", "1b", 0.5, 0.5, 0.8451], ["F", "2c", 0.5, 0, 0.1822]]}}, "values": {"formation_energy_eV_per_atom": -3.348, "energy_above_hull_meV_per_atom": 9, "cohesive_energy_eV_per_atom": 4.87, "band_gap_eV": 4.8, "gap_is_direct": true, "least_direct_gap_eV": 4.8, "density_g_per_cm3": 5.33, "volume_Å3_per_atom": 26.99, "magnetic_order": "none", "formation_energy_with_spin_orbit_eV_per_atom": -3.343, "band_gap_with_spin_orbit_eV": 4.5, "least_direct_gap_with_spin_orbit_eV": 4.5, "dimensions_of_bonding": 3, "is_polar": true, "nearest_neighbours_Å": {"Ba–F": 2.64, "Ba–Br": 3.42, "Ba–I": 3.55}, "neighbours": {"Ba1": "4 F at 2.68 Å, 4 Br at 3.42 Å and 1 I at 3.56 Å [1 more I at 4.24 Å]", "Ba2": "4 F at 2.64 Å, 4 I at 3.55 Å and 2 Br at 3.90 Å", "I": "5 Ba (4 at 3.55 and 1 at 3.56 Å)", "Br": "6 Ba (4 at 3.42 and 2 at 3.90 Å)", "F": "4 Ba (2 at 2.64 and 2 at 2.68 Å)"}, "lowest_mixture_of_other_formulas": [{"formula": "BaBrF", "space_group": "P4/nmm", "share_of_atoms": 0.5, "formation_energy_eV_per_atom": -3.477, "structure_is_from": "the Materials Project"}, {"formula": "BaIF", "space_group": "P4/nmm", "share_of_atoms": 0.5, "formation_energy_eV_per_atom": -3.238, "structure_is_from": "the Materials Project"}], "energy_above_that_mixture_meV_per_atom": 9}, "notes_on_the_results": {"notes": ["Through its 1 I, 4 Br and 4 F, Ba1 shares faces with 8 Ba, edges with 4 Ba, and corners with 4 Ba. Through its 4 I, 2 Br and 4 F, Ba2 shares faces with 8 Ba, edges with 4 Ba, and corners with 6 Ba.", "No moments survive from a start with parallel spins.", "The band gap is direct, at Γ."], "on_the_method": {"known_error": "On compounds with a large volume per atom in our tests, it missed measured formation enthalpies by 0.06 eV per atom and volumes by 1.7% on average. Its competing phases and elements may have used any of our builds. Put on one zero, their energies agreed within 0.13 meV per atom in nine of ten, but about one magnetic run in fifty ended in another state."}}, "run_times": {"relaxation_and_ground_state": ["r²SCAN+rVV10 single point, 3 runs (6 atoms): from 3 s (36 k-points) to 10 s (256 k-points) on 4 vCPUs, summing to 22 s.", "r²SCAN+rVV10 relaxation (6 atoms, 75 k-points, 6 steps): 14 s on 4 vCPUs (Intel Xeon Platinum 8375C).", "r²SCAN+rVV10 single point with band energies, 2 runs (6 atoms, 75 k-points): 4 s (bands at 12 k-points) and 21 s (bands at 63 k-points) on 4 vCPUs.", "r²SCAN+rVV10+SOC single point with band energies (6 atoms, 36 k-points, bands at 9 k-points): 6 s on 4 vCPUs (AMD EPYC 9R45).", "r²SCAN+rVV10+SOC single point with band energies (6 atoms, 36 k-points, with a search for the band edges over many further k-points): 3 s on one H100 GPU.", "Together these used 4.5 vCPU-minutes and 3 s of an H100."]}}